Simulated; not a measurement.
{"formula": "Ba3O2Cl2", "space_group": "C2/m", "property": "refractive index and optical absorption", "method": {"name": "r²SCAN+rVV10 by independent particles, moved to HSE06's gap, without excitons, local fields, phonons or spin–orbit coupling", "program": "dft", "known_error": "In our tests on 54 crystals with direct gaps over 1.2 eV, it missed the refractive index measured below the gap by 3% on average, while Abbe numbers were about a quarter too high, and absorption near the edge was often only half the measured."}, "notes": ["The onsets share the error of HSE06's gap. In our tests on 150 semiconductors to which it gave 1 to 4 eV, HSE06 missed the measured gap by 0.3 eV on average, and was up to about 1 eV too narrow in ionic ones.", "The remaining notes are on the crystal's structure and ground state.", "The gap in r²SCAN+rVV10 is typically 20 to 30% too narrow, by our tests."], "structure": {"cell": {"a": 14.174, "b": 4.236, "c": 7.463, "beta": 111.08}, "sites": [["Ba", "2a", 0, 0, 0], ["Ba", "4i", 0.3025, 0, 0.2283], ["O", "4i", 0.1539, 0, 0.9086], ["Cl", "4i", 0.3739, 0, 0.6942]], "relaxed_in": "r²SCAN+rVV10", "starting_structure": "a calculated one from the Alexandria database"}, "values": {"refractive_index_at_long_wavelengths": 1.73, "electronic_permittivity": 2.99, "refractive_index_at_589_nm": 1.76, "refractive_index_at_589_nm_by_polarisation": {"at 29° from a": 1.74, "at 50° from c": 1.77, "along b": 1.77}, "birefringence_at_long_wavelengths": 0.022, "birefringence_at_589_nm": 0.024, "abbe_number": 35, "onset_of_direct_absorption_at_1_per_μm_eV": 4.51, "onset_above_band_gap_eV": 0.65, "onset_of_direct_absorption_at_10_per_μm_eV": 5.71, "direct_absorption_at_589_nm_per_μm": 0, "efficiency_of_an_ideal_solar_cell_0.5_μm_thick_by_direct_absorption_percent": 0.0}, "ground_state": {"method": "r²SCAN+rVV10", "program": "dft", "energy_above_hull_meV_per_atom": 59, "magnetic_order": "none"}, "notes_on_the_results": {"notes": ["Every transition is moved up by 0.97 eV, which makes the least direct gap 4.28 eV, as in HSE06. The band gap in HSE06 is 3.86 eV, and without phonons nothing is absorbed between the two.", "The transition across r²SCAN+rVV10's least direct gap, at Γ, is weak: its Kane energy 2|p|²/m is 0.48 eV, as a mean over polarisations. The first transition at that point whose mean Kane energy is 1 eV or more lies 2.47 eV higher.", "Some polarisation reaches 1 per μm at 4.31 eV, and at 4.80 eV all of them do, a spread of 0.49 eV. The first polarisation lies nearly perpendicular to the bc plane and the last along c, 82° apart.", "Up to 11 eV, the mean ε₂, smoothed by 0.1 eV, has peaks of 1.5 at 6.0 eV and 4.1 at 9.2 eV."]}, "run_times": {"this_property": ["HSE06 single point with band energies (7 atoms, 48 k-points, bands at 6 k-points): 24 s on 16 vCPUs (Intel Xeon).", "r²SCAN+rVV10 single point with independent-particle optics (7 atoms, 96 k-points, 48-point k-mesh for the optics, 81 bands, k·p interpolation between the k-points): 43 s on 4 vCPUs (Intel Xeon).", "r²SCAN+rVV10 single point with independent-particle optics (7 atoms, 96 k-points, 1 k-point for the optics, 31 empty bands): 29 s on 4 vCPUs (Intel Xeon).", "Together these used 11 vCPU-minutes."]}}